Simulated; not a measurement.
{"formula": "LiZr5P6", "space_group": "C2/m", "property": "electric field gradients and quadrupole couplings", "method": {"name": "r²SCAN", "program": "dft", "known_error": "In our tests on 74 crystals, 83 quadrupole couplings of various elements lay typically 10% from the measured ones, and within 25% four times in five, though small ones can be far off."}, "notes": ["The gradients are for atoms at rest. Vzz is the tensor's principal value of largest size. A coupling is the size of eQVzz/h, for the isotope's tabulated quadrupole moment Q (Stone, IAEA, INDC(NDS)-0833, 2021). A site's number counts its element's sites in the structure's order."], "values": {"sites": {"Li": {"Vzz_1e21_V_per_m2": 0.0}, "Zr1": {"Vzz_1e21_V_per_m2": 2.05, "asymmetry": 0.66, "isotope": "91Zr", "quadrupole_coupling_size_MHz": 8.73, "highest_NQR_line_MHz": 2.45}, "Zr2": {"Vzz_1e21_V_per_m2": 1.24, "asymmetry": 0.38, "isotope": "91Zr", "quadrupole_coupling_size_MHz": 5.26, "highest_NQR_line_MHz": 1.54}, "Zr3": {"Vzz_1e21_V_per_m2": 1.55, "asymmetry": 0.15, "isotope": "91Zr", "quadrupole_coupling_size_MHz": 6.61, "highest_NQR_line_MHz": 1.98}, "P1": {"Vzz_1e21_V_per_m2": 0.96, "asymmetry": 0.18}, "P2": {"Vzz_1e21_V_per_m2": 0.54, "asymmetry": 0.28}}}, "structure": {"cell": {"a": 6.477, "b": 11.205, "c": 6.479, "beta": 109.54}, "sites": [["Li", "2a", 0, 0, 0], ["Zr", "2d", 0, 0.5, 0.5], ["Zr", "4g", 0, 0.3345, 0], ["Zr", "4h", 0, 0.164, 0.5], ["P", "4i", 0.2484, 0, 0.7532], ["P", "8j", 0.2487, 0.1657, 0.2494]], "relaxed_in": "r²SCAN", "starting_structure": "a calculated one from the Alexandria database"}, "ground_state": {"method": "r²SCAN", "program": "dft", "energy_above_hull_meV_per_atom": 0, "magnetic_order": "none"}, "notes_on_the_results": {"notes": ["At Li, Vzz is under 0.005 in size, and is counted as zero.", "At Zr1, Zr2, Zr3, P1 and P2, a coarser mesh of k-points may change the gradient by up to a quarter, or by 0.04 × 10²¹ V/m² where it is small."]}, "run_times": {"this_property": ["r²SCAN single point with electric field gradients, 2 runs (12 atoms): 17 s (840 k-points) and 17 s (8×8×8 k-mesh) on 16 vCPUs (Intel Xeon)."]}}